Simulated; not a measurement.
{"formula": "ScMgFe4", "space_group": "F-43m", "property": "optical response and colour of a metal", "method": {"name": "r²SCAN", "program": "dft", "known_error": "In our tests on 21 metals, its reflectance near 633 nm missed the measured one by 4 percentage points in the median, but by 19 to 28 in copper, TiN and AuAl₂, and in an earlier test by 38 in VN."}, "notes": ["The spectrum is that of independent particles, without local fields or spin–orbit coupling. The free electrons' damping isn't calculated, but taken as 0.1 eV. The transitions between bands are smeared by 0.1 eV, and their lifetimes, which would smooth peaks and dips, are left out.", "A reflectance is a flat surface's at normal incidence, and the colour is that of its mirror reflection in daylight. They and ε are means over polarisations. The film is free-standing and has that mean ε, and the sunlight is AM1.5G. The sphere is far smaller than the wavelength, and a value for a range is a mean over photon energy.", "These are the figures of the magnetic order that is given, and can change much with that order. The plasma energy and colour can be far off if the moments are false.", "The lowest plasmon is taken as the first energy at which ε₁ rises through zero with an ε₂ under 2, or under 5 if that zero is sharp. The strongest peak of energy loss can lie far higher. Over 8 eV ε₁ often grazes zero, so the plasmon can be many eV wide, and another zero could have counted. Its energy hasn't been tested against measurement.", "The remaining notes are on the crystal's structure and ground state.", "r²SCAN puts the magnetic metals Cr, Fe and Co too low in energy beside many of their compounds, so one that has been made can seem unstable, most of all where that element is among its competing phases.", "r²SCAN can give a metal moments that are too large, or that the real one lacks, and can choose the wrong order."], "values": {"unscreened_plasma_energy_of_free_electrons_eV": 3.91, "lowest_plasmon_eV": 14.32, "interband_onset_eV": null, "reflectance_percent": {"450 nm": 50, "550 nm": 52, "633 nm": 56, "650 nm": 59}, "permittivity_at_633_nm": {"ε1": -5.1, "ε2": 14}, "interband_ε2": {"0.5 eV": 65, "0.75 eV": 77, "1 eV": 54, "1.25 eV": 32, "1.5 eV": 23, "2 eV": 14, "3 eV": 13, "5 eV": 5.9}, "plasmonic_quality_−ε1/ε2_at_633_nm": 0.37, "colour_CIELAB": {"L*": 77, "a*": 2, "b*": 2, "C*": 3}, "sunlight_absorbed_by_an_opaque_piece_percent": 37, "daylight_through_a_10_nm_film_percent": 30, "absorption_of_a_small_sphere_in_water_um2_per_um3": {"400 to 700 nm": 18, "700 to 1350 nm": 4.7}, "mean_interband_ε2_from_800_to_2500_nm": 49}, "structure": {"cell": {"a": 7.06}, "sites": [["Sc", "4a", 0, 0, 0], ["Mg", "4c", 0.25, 0.25, 0.25], ["Fe", "16e", 0.6261, 0.6261, 0.6261]], "relaxed_in": "r²SCAN", "starting_structure": "a calculated one, made by putting other elements into a structure from the Materials Project or the Crystallography Open Database and relaxing it with the learned potential PET-OMat"}, "ground_state": {"method": "r²SCAN", "program": "dft", "energy_above_hull_meV_per_atom": 75, "magnetic_order": "ferrimagnetic"}, "notes_on_the_results": {"notes": ["The mean ε₁ first rises through zero at 0.61 eV, but with an ε₂ of 65 that is too damped to count as a plasmon. The lowest zero that is sharp, or has little loss, is the plasmon at 14.32 eV.", "Up to 8 eV, the mean ε₂ of the transitions between bands has a local peak of 79 at 0.8 eV. It is already over 1 at 0.3 eV, the lowest energy that is looked at, so no onset is given. A clear window, in which it stays under 1 just above the plasmon, is looked for only where the plasmon lies under 5 eV.", "The absorption of a small sphere of it in water has no strong, clear peak between 0.5 and 5 eV, but rises to 90 μm² per μm³ by 5 eV. The sphere's plasmon needs ε₁ near −3.5 and a small ε₂."]}, "run_times": {"this_property": ["r²SCAN single point with independent-particle optics (6 atoms, 1,024 k-points, 101 bands, k·p interpolation between the k-points, spin-polarised): 71 s on 4 vCPUs (AMD EPYC)."]}}